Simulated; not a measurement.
{"formula": "C7H7NO2S", "space_group": "P2_1/c", "property": "orbital make-up of the electronic states", "method": {"name": "r²SCAN+rVV10, with Löwdin's projections of the states", "program": "our DFT code", "known_error": "In our tests on 61 crystals, our DFT code and VASP agreed within 0.05 eV on a centre and 1 point on a share nine times in ten, but another choice of orbitals often changes a share by 10 to 60% of itself, and typically moves a centre by 0.1 eV, or by 0.3 for an early metal's d and 0.7 for a metal's p."}, "notes": ["Our DFT code projects the states on free atoms' orbitals, made orthogonal by Löwdin's method, and our own script averages over energy, so counts and shares are approximate.", "A shell's centre is the mean energy of the middle 80% of its filled states, over all its element's atoms, and its marks are the means around their 10% and 90% points. Its count includes its share of the bonds, so a formally empty shell has one too.", "What a shell has below the lowest energy that is counted, as in the 2s bands of N, O and F, is left out, so its count can be short.", "Energies are from the valence-band top, and states are counted down to −12 eV. A shell may have gaps between its marks, so its centre is a mean and needn't be a level. Weight in a distant band can pull a mark far out, and the centre too.", "The shares of the highest filled and the lowest empty state are means over any states that are degenerate with them. Those within 0.3 eV can differ, since a flatter band nearby can outweigh that state.", "The rest of the states lies in shells that aren't named, such as most elements' outer s, or in no orbital, as between the atoms.", "The remaining notes are on the crystal's structure and ground state.", "In a crystal of molecules, the gap in r²SCAN+rVV10 was typically 35 to 45% narrower than by G₀W₀ in our tests."], "values": {"filled_shells": {"C 2p": {"electrons_per_atom": 2.8, "centre_eV": -4.64, "lower_mark_eV": -8.5, "upper_mark_eV": -0.9}, "H 1s": {"electrons_per_atom": 0.6, "centre_eV": -5.45, "lower_mark_eV": -8.6, "upper_mark_eV": -3.4}, "O 2p": {"electrons_per_atom": 4.4, "centre_eV": -3.43, "lower_mark_eV": -8.3, "upper_mark_eV": -1.2}, "N 2p": {"electrons_per_atom": 1.9, "centre_eV": -7.77, "lower_mark_eV": -8.5, "upper_mark_eV": -5.8}, "S 3p": {"electrons_per_atom": 3.7, "centre_eV": -3.32, "lower_mark_eV": -7.5, "upper_mark_eV": -1.0}}, "shares_within_0.3_eV_of_the_valence_band_top_percent": {"C 2p": 82, "O 2p": 11, "H 1s": 3, "S 3p": 1, "N 2p": 1, "the rest": 1}, "shares_within_0.3_eV_of_the_conduction_band_bottom_percent": {"C 2p": 42, "O 2p": 31, "N 2p": 19, "S 3p": 5, "H 1s": 1, "the rest": 3}, "shares_of_the_highest_filled_state_percent": {"C 2p": 83, "O 2p": 10, "H 1s": 3, "S 3p": 2, "N 2p": 1, "the rest": 1}, "shares_of_the_lowest_empty_state_percent": {"C 2p": 41, "O 2p": 34, "N 2p": 19, "S 3p": 2, "H 1s": 1, "the rest": 2}}, "structure": {"cell": {"a": 6.62, "b": 16.354, "c": 7.78, "beta": 122.11}, "sites": [["C", "4e", 0.0942, 0.1116, 0.2504], ["C", "4e", 0.1651, 0.672, 0.9592], ["C", "4e", 0.2483, 0.0763, 0.184], ["C", "4e", 0.2876, 0.5697, 0.7963], ["C", "4e", 0.3315, -0.0014, 0.2083], ["C", "4e", 0.3246, 0.7036, 0.9147], ["C", "4e", 0.3924, 0.6461, 0.8209], ["H", "4e", 0.0958, 0.6023, 0.3613], ["H", "4e", 0.1357, 0.0827, 0.392], ["H", "4e", 0.0802, 0.7035, 0.0264], ["H", "4e", 0.1255, 0.1771, 0.2769], ["H", "4e", 0.3892, 0.7658, 0.9481], ["H", "4e", 0.4461, 0.5143, 0.6509], ["H", "4e", 0.4851, 0.1581, 0.7284], ["O", "4e", 0.2244, 0.1995, 0.0338], ["O", "4e", 0.461, 0.1084, 0.0325], ["N", "4e", 0.3165, 0.1309, 0.0782], ["S", "4e", 0.1003, 0.5721, 0.8898]], "relaxed_in": "r²SCAN+rVV10", "starting_structure": "a measured one from the Crystallography Open Database"}, "ground_state": {"method": "r²SCAN+rVV10", "program": "our DFT code", "energy_above_hull_meV_per_atom": 399, "magnetic_order": "none"}, "notes_on_the_results": {"notes": ["The remaining notes are on the crystal's structure and ground state.", "Its volume ends 9% smaller than in the measured structure from which it began. The calculation leaves out thermal and zero-point expansion."]}, "run_times": {"this_property": ["Our DFT code, r²SCAN+rVV10 single point with density of states (72 atoms, 48 k-points, 324-point k-mesh for the density of states): 8.7 min on 16 vCPUs (Intel Xeon)."]}}